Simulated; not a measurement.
{"formula": "Mn2RhSi", "space_group": "F-43m", "property": "magnetocrystalline anisotropy and orbital moments", "method": {"name": "r²SCAN with spin–orbit coupling, in the projected form, by second variation, summed by tetrahedra", "program": "dft", "known_error": "On 20 ferromagnetic metals in our tests, given their measured structures and orders, it had the measured easy direction for 16 and the anisotropy constant within a factor of two for 10, but another order can reverse its sign. r²SCAN has no unique form for spins that can tilt. On 60 random magnets with small cells, in the DFT code but with smearing, older PAW data and coarser k-meshes, the spin–orbit part in its multicollinear form, which we trust less, differed from the projected form's by a median of 21%, and had the other sign for 6. In the projected form, second variation came within 10% of self-consistent runs for 56 of the 58 of those that had both."}, "notes": ["These values belong to the calculated collinear order, which may well not be the real one, and another order would have others.", "In the calculated order, spins are opposed in 3/4 of the Mn1–Mn2 pairs at 2.58 Å. An element's sites are numbered as they come in the structure. The real crystal's pattern can be another.", "The anisotropy is for 0 K, and includes the dipolar energy. We haven't tested the orbital moments against measurements.", "The remaining notes are on the crystal's structure and ground state.", "r²SCAN can give a metal moments that are too large, or that the real one lacks, and can choose the wrong order.", "r²SCAN's large moments on Mn made several metals' volumes over 5% too large in our tests."], "caution": "The crystal's structure or ground state is in some doubt; see the notes after the results.", "structure": {"cell": {"a": 5.948}, "sites": [["Mn", "4a", 0, 0, 0], ["Mn", "4c", 0.25, 0.25, 0.25], ["Rh", "4b", 0.5, 0.5, 0.5], ["Si", "4d", 0.75, 0.75, 0.75]], "relaxed_in": "r²SCAN", "starting_structure": "a calculated one from the Open Quantum Materials Database"}, "values": {"anisotropy_constant_MJ_per_m3": 1.23, "anisotropy_energy_meV_per_magnetic_atom": 0.2, "easy_axis": "[1 −1 1]", "direction_is_clear_of_the_k_point_error": true, "orbital_moments_μB": {"spins along [1 −1 1]": {"Mn1": 0.016, "Mn2": 0.019, "Rh": 0.008, "Si": -0.003}, "spins along [110]": {"Mn1": 0.019, "Mn2": 0.02, "Rh": 0.02, "Si": 0.0}}}, "ground_state": {"method": "r²SCAN", "program": "dft", "energy_above_hull_meV_per_atom": 111, "magnetic_order": "antiferromagnetic", "kind_of_order_is_decided_in_this_method": false}, "notes_on_the_results": {"notes": ["Spin–orbit coupling is added to the collinear state by second variation. In r²SCAN the spin moments within atomic spheres are Mn1 ±3.33, Mn2 ±3.63, Rh ±0.29 μB.", "The easy axis is [1 −1 1]. Spins at right angles to it, along [110], cost 0.202 meV per magnetic atom more, so K = 1.23 MJ/m³, to within about 0.05 from the k-points and how they are summed. The order has less symmetry than the crystal, and this is for the domain whose spins are reversed by the shortest step along [101] and kept by that along [011].", "In meV per magnetic atom, the energy along [110] less that along [1 −1 1] is made of +0.153 from spin–orbit coupling in second variation with smearing, −0.010 from removing the smearing and +0.059 from the dipolar fields between the atoms (without a sample's shape). Half the change in each element's spin–orbit energy is Mn +0.001, Rh +0.148, Si −0.005. That splits what two elements cause together equally between them, and would add up to the first part if second order were exact.", "Orbital moments are means over a site's atoms, projected on orthogonalised (Löwdin) atomic orbitals, in second variation, and positive where parallel to the atom's spin.", "The dipolar part is summed over the spin density of the run without spin–orbit coupling. It leaves out each atom's field on itself, taking an atom to be all the points that lie nearest to it.", "In its projected form, r²SCAN sees the spin density only along the direction that is being tested, so a tilt of the spins away from that direction has no exchange field.", "The finest k-mesh has 3,136 points. The directions' energies are summed on it by tetrahedra, which have no smearing but converge more slowly with the k-mesh. The density, the spin and orbital moments and the elements' shares have a Gaussian smearing of 0.1 eV. The PAW data and the cutoff, of 528 eV, are the defaults of the DFT code.", "The remaining notes are on the crystal's structure and ground state.", "The magnetic order is undecided, since the lowest states are too close to rank with confidence.", "In its magnetic order, a distortion shifts atoms by up to 0.04 Å, which is averaged out in the structure that is given."]}, "run_times": {"this_property": ["r²SCAN single point (8 atoms, 392 k-points, spin-polarised): 14 s on 4 vCPUs (Intel Xeon).", "NumPy and SciPy, dipolar sum over the spin density: 3 s on 4 vCPUs (Intel Xeon).", "r²SCAN single point with force-theorem magnetic anisotropy, continued from the converged state, 2 runs (8 atoms, 392 k-points, spin-polarised): 40 s and 3.2 min (3,136-point k-mesh for the non-self-consistent bands) on 4 vCPUs (Intel Xeon).", "Together these used 17 vCPU-minutes."]}}